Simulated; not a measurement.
{"formula": "Cs2TlMoF6", "space_group": "Fm-3m", "property": "band gap and magnetic moments under pressure", "method": {"name": "r²SCAN+U (U = 2.7 eV on Mo), from cells of slightly less and more volume with the shape and atoms relaxed, at 0 K", "program": "dft", "known_error": "In our tests of r²SCAN on nine mostly stiff crystals without moments, the gap's dE/d ln V was on average 1.0 eV from the measured one and its dE/dP 7 meV per GPa, though a soft crystal's error per GPa can be many times that, and those tests say nothing of a magnet's slopes."}, "notes": ["The slopes leave out spin–orbit coupling, which can change them.", "The remaining notes are on the crystal's structure and ground state.", "The gap in r²SCAN+U may be too narrow, but a U on Mo or W can also open a gap in a crystal that is really a metal.", "r²SCAN+U can choose the wrong magnetic order, or give one to a crystal that really has none."], "caution": "The crystal's structure or ground state is in some doubt; see the notes after the results.", "structure": {"cell": {"a": 9.421}, "sites": [["Cs", "8c", 0.25, 0.25, 0.25], ["Tl", "4a", 0, 0, 0], ["Mo", "4b", 0.5, 0.5, 0.5], ["F", "24e", 0.2808, 0, 0]], "relaxed_in": "r²SCAN+U (U = 2.7 eV on Mo)", "starting_structure": "a measured one from the Crystallography Open Database"}, "values": {"gap_slope_with_pressure_meV_per_GPa": 72.9, "gap_slope_with_log_volume_eV": -2.82, "least_direct_gap_slope_with_log_volume_eV": -2.92, "log_moment_slope_with_log_volume": 0.01, "hydrostatic_bulk_modulus_GPa": 38.7}, "ground_state": {"method": "r²SCAN+U", "program": "dft", "energy_above_hull_meV_per_atom": 0, "band_gap_eV": 4.01, "band_gap_with_spin_orbit_eV": 3.7, "magnetic_order": "ferromagnetic", "kind_of_order_is_decided_in_this_method": false}, "notes_on_the_results": {"notes": ["With 2% less and more volume (steps of 0.02 in ln V), and the shape and atoms relaxed, in the same magnetic order, the pressure changes by +0.82 and −0.73 GPa, which is a bulk modulus of 38.7 GPa.", "The r²SCAN+U gap changes by +54 meV when squeezed and by −58 meV when stretched, so dE/d ln V is −2.82 eV and dE/dP is 72.9 meV per GPa.", "The least direct gap changes by +56 meV when squeezed and by −61 meV when stretched, so its dE/d ln V is −2.92 eV and its dE/dP is 75.5 meV per GPa.", "The integral of the spin density's size, which is 0.31 μB per atom, changes by −0.02% when squeezed and by +0.02% when stretched, so d ln m/d ln V is 0.01. The net moment doesn't change.", "The remaining notes are on the crystal's structure and ground state.", "The magnetic order is undecided, since the lowest states are too close to rank with confidence.", "The gap depends on the order: in r²SCAN+U and on the same k-points, another state, with opposed spins and no net moment, has a gap that is 0.11 eV wider."]}, "run_times": {"this_property": ["r²SCAN+U relaxation in a fixed cell, 3 runs (10 atoms, 6×6×6 k-mesh, spin-polarised): from 8 s (1 step) to 10 s (3 steps) on 16 vCPUs (AMD EPYC), summing to 28 s.", "r²SCAN+U single point with band energies, 3 runs (10 atoms, 6×6×6 k-mesh, bands at 26 k-points, spin-polarised): 15 to 16 s each on 4 vCPUs (AMD EPYC), summing to 47 s.", "Together these used 11 vCPU-minutes."]}}